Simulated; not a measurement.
{"formula": "Ta6Mn5Co", "space_group": "Immm", "property": "relaxed structure and formation energy", "method": {"name": "r²SCAN", "program": "our DFT code", "known_error": "On magnetic metals in our tests, it missed measured formation enthalpies by 0.08 eV per atom and volumes by 2% on average. Its competing phases and elements may have used any of our builds. Put on one zero, their energies agreed within 0.13 meV per atom in nine of ten, but about one magnetic run in fifty ended in another state."}, "notes": ["A learned potential took the relaxation's first steps, and DFT finished it. No distortion of lower symmetry was looked for, except any that an order of spins or orbitals brings, so the crystal may be unstable against one.", "The values with spin–orbit coupling rest on a further run, with no atom moved and the spins started along c. All the others leave it out. In our tests on six compounds, our DFT code and VASP differed by 0.01 eV per atom on average in the coupling's effect on the formation energy.", "The hull is built from a list of measured and predicted phases of these elements, in the same method. Most of those were relaxed by a learned potential and then loosely by DFT, which in a few left the potential's cell as it was.", "In our tests the cohesive energies of 22 transition metals missed by 0.4 eV per atom on average, and a compound carries its elements' errors in proportion.", "The states at the Fermi level are averaged over about 0.1 eV.", "A label such as Ta1 counts that element's sites, in the structure's order.", "The formation energy is relative to bcc Ta, antiferromagnetic δ-Mn (lower in r²SCAN than its usual form) and ferromagnetic fcc Co (lower in r²SCAN than its usual form).", "Our list of phases has no other structure of this formula, so none was compared.", "r²SCAN puts the magnetic metals Cr, Fe and Co too low in energy beside many of their compounds, so one that has been made can seem unstable, most of all where that element is among its competing phases. In our tests, the formation energies of CoSb, Co₂P, Zr₂Co, HfCo₂, FeGe, FeSi and Cr₃Si lay about 0.1 to 0.2 eV per atom above measured ones, but those of Pt's alloys with Cr or Fe (CrPt₃, FePt, FePt₃ and Fe₃Pt) lay about as far below.", "r²SCAN can give a metal moments that are too large, or that the real one lacks, and can choose the wrong order."], "caution": "Some of these results are doubtful; see the notes after them.", "values": {"formation_energy_eV_per_atom": -0.133, "energy_above_hull_meV_per_atom": 17, "cohesive_energy_eV_per_atom": 5.85, "band_gap_eV": 0.0, "states_at_fermi_level_per_eV_per_atom": 0.26, "unenhanced_sommerfeld_coefficient_mJ_per_K2_per_mol_of_atoms": 0.62, "density_g_per_cm3": 13.86, "volume_Å3_per_atom": 14.17, "magnetic_order": "ferromagnetic", "kind_of_order_is_decided_in_this_method": false, "net_moment_μB_per_formula_unit": 1.67, "formation_energy_with_spin_orbit_eV_per_atom": -0.145, "band_gap_with_spin_orbit_eV": 0.0, "states_at_fermi_level_with_spin_orbit_per_eV_per_atom": 0.22, "dimensions_of_bonding": 3, "is_polar": false, "nearest_neighbours_Å": {"Ta–Mn": 2.63, "Ta–Co": 2.65}, "neighbours": {"Ta1": "6 Mn at 2.64 Å, 2 Co at 2.65 Å and 6 Ta (1 at 3.03, 4 at 3.05 and 1 at 3.07 Å)", "Ta2": "7 Mn (1 at 2.63 and 6 at 2.64 Å), 1 Co at 2.65 Å and 6 Ta (3 at 3.04 and 3 at 3.05 Å)", "Mn1": "8 Ta at 2.64 Å, 2 Co at 3.05 Å and 4 Mn at 3.05 Å", "Mn2": "8 Ta (2 at 2.63 and 6 at 2.64 Å) and 6 Mn at 3.05 Å", "Mn3": "8 Ta at 2.64 Å, 2 Co at 3.04 Å and 4 Mn at 3.05 Å", "Co": "8 Ta at 2.65 Å and 6 Mn (4 at 3.04 and 2 at 3.05 Å)"}, "lowest_mixture_of_other_formulas": [{"formula": "TaMn", "space_group": "Pm-3m", "share_of_atoms": 0.792, "formation_energy_eV_per_atom": -0.131, "structure_is_by_analogy": true}, {"formula": "Ta2Co", "space_group": "I4/mcm", "share_of_atoms": 0.125, "formation_energy_eV_per_atom": -0.18, "structure_is_from": "the Materials Project"}, {"formula": "TaMnCo2", "space_group": "Fm-3m", "share_of_atoms": 0.083, "formation_energy_eV_per_atom": -0.286, "structure_is_from": "our own calculations"}], "energy_above_that_mixture_meV_per_atom": 17}, "structure": {"cell": {"a": 4.313, "b": 6.096, "c": 12.937}, "sites": [["Ta", "4g", 0, 0.2485, 0], ["Ta", "8l", 0, 0.2505, 0.3328], ["Mn", "2b", 0, 0.5, 0.5], ["Mn", "4i", 0, 0, 0.1669], ["Mn", "4j", 0.5, 0, 0.3339], ["Co", "2c", 0.5, 0.5, 0]], "relaxed_in": "r²SCAN", "before_relaxation": {"source": "a calculated one from the Alexandria database", "space_group": "Immm", "cell": {"a": 4.342, "b": 6.122, "c": 12.983}, "sites": [["Ta", "4g", 0, 0.2485, 0], ["Ta", "8l", 0, 0.2505, 0.3327], ["Mn", "2b", 0, 0.5, 0.5], ["Mn", "4i", 0, 0, 0.1668], ["Mn", "4j", 0.5, 0, 0.3338], ["Co", "2c", 0.5, 0.5, 0]]}}, "notes_on_the_results": {"notes": ["Another state ties with parallel spins, which are shown by convention.", "The relaxed crystal is itself among the listed phases, one from Alexandria.", "The magnetic order is undecided, since the lowest states are too close to rank with confidence."]}, "run_times": {"relaxation_and_ground_state": ["The learned potential PET-OMat, first guess at the structure, which DFT may not use (12 atoms): 10 s on 4 vCPUs (AMD EPYC).", "Our DFT code, r²SCAN single point, 10 runs (12 atoms): from 15 s (243 k-points, light settings) to 36 s (243 k-points, spin-polarised, light settings) on 4 vCPUs (AMD EPYC), summing to 4.8 min.", "Our DFT code, r²SCAN single point, 17 runs (spin-polarised): from 11 s (12 atoms, 320 k-points, light settings) to 79 s (48 atoms, 120 k-points, light settings) on 16 vCPUs (AMD EPYC), summing to 6.6 min.", "Our DFT code, r²SCAN relaxation, 3 runs (12 atoms, spin-polarised): from 18 s (240 k-points, 5 steps) to 32 s (540 k-points, 4 steps) on 16 vCPUs (AMD EPYC), summing to 78 s.", "Our DFT code, r²SCAN single point (12 atoms, 240 k-points, spin-polarised, light settings): 28 s on 16 vCPUs (AMD EPYC).", "Our DFT code, r²SCAN single point with band energies (12 atoms, 540 k-points, bands at 220 k-points, spin-polarised): 36 s on 16 vCPUs (AMD EPYC).", "Our DFT code, r²SCAN single point with density of states (12 atoms, 135 k-points, 1,080-point k-mesh for the density of states, spin-polarised): 19 s on 16 vCPUs (AMD EPYC).", "Our DFT code, r²SCAN+SOC single point with density of states (12 atoms, 135 k-points, 1,080-point k-mesh for the density of states): 72 s on 16 vCPUs (AMD EPYC).", "Together these used 3.1 vCPU-hours."]}}